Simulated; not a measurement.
{"formula": "WMo3Te4Se4", "space_group": "P3m1", "property": "piezoelectric response", "method": {"name": "r²SCAN+rVV10, from the Berry phases and stresses of strained cells, the Born charges and the vibrations at Γ, at 0 K, with the response to a field in r²SCAN", "program": "dft", "known_error": "In our tests of r²SCAN on three crystals like wurtzite, d₃₃ was 2 to 20% from the measured one, and a soft crystal's coefficients, or those whose electrons' and atoms' parts largely cancel, can be much further off."}, "notes": ["The coefficients are the independent ones of one domain, in Voigt's notation, with x along a and y in the plane of a and b. e is for a held strain, and d for a free crystal. Both change sign in the inverted crystal.", "The values leave out spin–orbit coupling.", "The remaining notes are on the crystal's structure and ground state.", "Without spin–orbit coupling, a narrow gap in r²SCAN+rVV10 of a compound of Sb, Te, Hg or Tl can be too wide as well as too narrow."], "caution": "Some of these results are doubtful; see the notes after them.", "structure": {"cell": {"a": 3.415, "c": 27.369}, "sites": [["W", "1a", 0, 0, 0], ["Mo", "1a", 0, 0, 0.4856], ["Mo", "1b", "1/3", "2/3", 0.2362], ["Mo", "1b", "1/3", "2/3", 0.7497], ["Te", "1a", 0, 0, 0.6823], ["Te", "1a", 0, 0, 0.817], ["Te", "1b", "1/3", "2/3", 0.4182], ["Te", "1b", "1/3", "2/3", 0.5529], ["Se", "1a", 0, 0, 0.1769], ["Se", "1a", 0, 0, 0.2955], ["Se", "1b", "1/3", "2/3", 0.0594], ["Se", "1b", "1/3", "2/3", 0.9406]], "relaxed_in": "r²SCAN+rVV10", "starting_structure": "a calculated one from the Alexandria database"}, "values": {"largest_longitudinal_e_C_per_m2": 0.04, "largest_longitudinal_d_pC_per_N": 0.3, "largest_shear_d_pC_per_N": 0.7, "size_of_hydrostatic_d_pC_per_N": 0.2, "largest_longitudinal_g_mV_m_per_N": 2.7, "largest_thickness_coupling_k2_percent": 0.0, "largest_shear_thickness_coupling_k2_percent": 0.0, "largest_clamped_film_e31f_C_per_m2": 0.05, "largest_harvesting_figure_GPa": 0.01, "e_C_per_m2": {"e15": 0.0, "e22": 0.04, "e31": 0.0, "e33": -0.01}, "d_pC_per_N": {"d15": -0.1, "d22": 0.3, "d31": 0.0, "d33": -0.2}, "elastic_constants_GPa": {"C11": 161, "C12": 37.1, "C13": 11.4, "C33": 45.9, "C44": 16.6, "C14": 0.0}}, "ground_state": {"method": "r²SCAN+rVV10", "program": "dft", "energy_above_hull_meV_per_atom": 33, "magnetic_order": "none"}, "notes_on_the_results": {"notes": ["The longitudinal e is largest in size along (x, y, z) = (0.00, −1.00, 0.03), at −0.04 C/m². Of that, −0.03 comes from the electrons with the atoms held, and −0.01 from the atoms' shifts.", "A plate's most nearly longitudinal thickness vibration has a coupling k² of under 0.1%, however the plate is cut. A shear thickness vibration's k² is under 0.1% in any cut.", "In a film that its substrate holds in the plane, the transverse coefficient e₃₁,f, which is the charge on its faces for a stretch in the plane, is up to 0.05 C/m² in size, with the film's normal along (x, y, z) = (0.00, −1.00, 0.00). The harvesting figure e₃₁,f²/ε is under 0.1 GPa.", "In size, the largest longitudinal d is 0.3 pC/N, along (x, y, z) = (0.00, −1.00, 0.07). The largest voltage coefficient g of a plate with electrodes on its faces, which is d over the free crystal's permittivity, both along its normal, is 2.7 mV m/N, along c. The largest shear coefficient of any cut is 0.7 pC/N in size, with the field along a, and the shear in a plane that contains the field. The hydrostatic coefficient, which is the polarisation that an equal pressure on all sides gives, is 0.2 pC/N in size. For a field along the polar axis, in whichever sense gives the larger result, the least of the three principal strain coefficients is 0.0 pC/N. That is no further from zero than its error of 0.8 pC/N, so its sign isn't settled.", "No total e here reaches 0.1 C/m², and two programs' values can differ by 0.02 C/m², so e and the figures that follow from it are rough.", "The lowest vibration at Γ, at 16 cm⁻¹, is too near zero to tell whether the crystal would distort."]}, "run_times": {"this_property": ["r²SCAN+rVV10 finite-difference Γ-point phonons with their ground state (12 atoms, 144 k-points): 6.8 min on 16 vCPUs (Intel Xeon).", "r²SCAN DFPT permittivity and Born charges with their ground state (12 atoms, 144 k-points, further k-points of its own for the field's response): 84 s on 16 vCPUs (Intel Xeon).", "r²SCAN+rVV10 single point with Berry-phase polarisation, 5 runs (12 atoms, 338 k-points): 24 to 47 s each on 16 vCPUs (Intel Xeon), summing to 3.4 min.", "Together these used 3.1 vCPU-hours."]}}